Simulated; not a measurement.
{"formula": "ScIrPtAl", "space_group": "F-43m", "property": "Bader charges", "method": {"name": "r²SCAN, with Bader's analysis of the density", "program": "our DFT code", "known_error": "In our tests on over 100 crystals, our DFT code's and VASP's mean charges of an element differed by 0.01 e in the median, and by about 0.3 e at most, in perchlorates, where our DFT code's match a calculation with all the electrons."}, "notes": ["A Bader charge is not an oxidation state: in a salt it's usually smaller, and in an alloy it also counts how the atoms share the space.", "Our own script averages the atoms' charges, and gives any maximum of the density on a bond between two like atoms of a non-metal or metalloid to those atoms.", "Electrons between the atoms, as in an electride, count as an atom's unless the density has a maximum there.", "The values leave out spin–orbit coupling."], "structure": {"cell": {"a": 6.279}, "sites": [["Sc", "4a", 0, 0, 0], ["Ir", "4c", 0.25, 0.25, 0.25], ["Pt", "4d", 0.75, 0.75, 0.75], ["Al", "4b", 0.5, 0.5, 0.5]], "relaxed_in": "r²SCAN", "starting_structure": "a calculated one from the Alexandria database"}, "values": {"mean_charges_e": {"Sc": 1.64, "Ir": -1.91, "Pt": -1.72, "Al": 1.99}, "mean_basin_volumes_Å3": {"Sc": 9.0, "Ir": 24.0, "Pt": 23.0, "Al": 5.9}}, "ground_state": {"method": "r²SCAN", "program": "our DFT code", "energy_above_hull_meV_per_atom": 102, "magnetic_order": "none"}, "run_times": {"this_property": ["Our DFT code, r²SCAN single point with Bader charges (4 atoms, 15×15×15 k-mesh): 25 s on 4 vCPUs (Intel Xeon)."]}}